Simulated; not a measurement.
{"formula": "C12H16O2", "space_group": "P2_1/c", "property": "orbital make-up of the electronic states", "method": {"name": "r²SCAN+rVV10, with Löwdin's projections of the states", "program": "our DFT code", "known_error": "In our tests on 61 crystals, our DFT code and VASP agreed within 0.05 eV on a centre and 1 point on a share nine times in ten, but another choice of orbitals often changes a share by 10 to 60% of itself, and typically moves a centre by 0.1 eV, or by 0.3 for an early metal's d and 0.7 for a metal's p."}, "notes": ["Our DFT code projects the states on free atoms' orbitals, made orthogonal by Löwdin's method, and our own script averages over energy, so counts and shares are approximate.", "A shell's centre is the mean energy of the middle 80% of its filled states, over all its element's atoms, and its marks are the means around their 10% and 90% points. Its count includes its share of the bonds, so a formally empty shell has one too.", "What a shell has below the lowest energy that is counted, as in the 2s bands of N, O and F, is left out, so its count can be short.", "Energies are from the valence-band top, and states are counted down to −12 eV. A shell may have gaps between its marks, so its centre is a mean and needn't be a level. Weight in a distant band can pull a mark far out, and the centre too.", "The shares of the highest filled and the lowest empty state are means over any states that are degenerate with them. Those within 0.3 eV can differ, since a flatter band nearby can outweigh that state.", "The rest of the states lies in shells that aren't named, such as most elements' outer s, or in no orbital, as between the atoms.", "The remaining notes are on the crystal's structure and ground state.", "In a crystal of molecules, the gap in r²SCAN+rVV10 was typically 35 to 45% narrower than by G₀W₀ in our tests."], "values": {"filled_shells": {"C 2p": {"electrons_per_atom": 2.8, "centre_eV": -4.71, "lower_mark_eV": -8.7, "upper_mark_eV": -1.9}, "H 1s": {"electrons_per_atom": 0.7, "centre_eV": -4.98, "lower_mark_eV": -9.5, "upper_mark_eV": -2.1}, "O 2p": {"electrons_per_atom": 4.6, "centre_eV": -3.34, "lower_mark_eV": -6.5, "upper_mark_eV": -0.2}}, "shares_within_0.3_eV_of_the_valence_band_top_percent": {"O 2p": 58, "C 2p": 34, "H 1s": 5, "the rest": 3}, "shares_within_0.3_eV_of_the_conduction_band_bottom_percent": {"C 2p": 55, "O 2p": 23, "H 1s": 12, "the rest": 9}, "shares_of_the_highest_filled_state_percent": {"O 2p": 57, "C 2p": 36, "H 1s": 5, "the rest": 3}, "shares_of_the_lowest_empty_state_percent": {"C 2p": 53, "O 2p": 23, "H 1s": 14, "the rest": 10}}, "structure": {"cell": {"a": 8.194, "b": 5.385, "c": 12.845, "beta": 125.21}, "sites": [["C", "4e", 0.0122, 0.2425, 0.3534], ["C", "4e", 0.0421, 0.528, 0.0976], ["C", "4e", 0.1253, 0.6183, 0.0206], ["C", "4e", 0.2288, 0.1864, 0.9233], ["C", "4e", 0.3384, 0.5413, 0.0747], ["C", "4e", 0.3544, 0.2385, 0.5637], ["H", "4e", 0.1076, 0.6815, 0.5044], ["H", "4e", 0.1485, 0.0886, 0.6787], ["H", "4e", 0.2376, -0.0108, 0.9075], ["H", "4e", 0.2823, 0.2109, 0.3747], ["H", "4e", 0.3035, 0.1614, 0.1145], ["H", "4e", 0.3872, 0.635, 0.0213], ["H", "4e", 0.4371, 0.6028, 0.1739], ["H", "4e", 0.5106, 0.2094, 0.1094], ["O", "4e", 0.1195, 0.6389, 0.7384]], "relaxed_in": "r²SCAN+rVV10", "starting_structure": "a measured one from the Crystallography Open Database"}, "ground_state": {"method": "r²SCAN+rVV10", "program": "our DFT code", "energy_above_hull_meV_per_atom": 150, "magnetic_order": "none"}, "notes_on_the_results": {"notes": ["The remaining notes are on the crystal's structure and ground state.", "Its volume ends 7% smaller than in the measured structure from which it began. The calculation leaves out thermal and zero-point expansion."]}, "run_times": {"this_property": ["Our DFT code, r²SCAN+rVV10 single point with density of states (60 atoms, 45 k-points, 462-point k-mesh for the density of states): 82 s on 16 vCPUs (Intel Xeon)."]}}